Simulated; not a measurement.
{"property": "capture of carriers at a defect's level", "host": "SiGe, ordered as zinc blende (the real alloy is random)", "formula": "SiGe", "space_group": "F-43m", "defect": "Se on a site of Si", "symbol": "Se_Si", "level": "(+1/0)", "series": ["Capture at the levels of Se_Si in SiGe, ordered as zinc blende (the real alloy is random)", "Capture at the (+1/0) level of Se_Si in SiGe, ordered as zinc blende (the real alloy is random), alone and with a neighbouring defect", "Capture at the (+1/0) level of defects on a site of Si in SiGe, ordered as zinc blende (the real alloy is random)", "Capture at the (+1/0) level of Se on a group-IV site, in several hosts"], "method": "Every value is calculated by DFT, and not measured, in our plane-wave PAW DFT code. Each is under its method's name: the screened hybrid HSE06; DD-r²SCAN, which is r²SCAN with a share of 1/ε∞ = 0.081 of unscreened exact exchange; the middle-range hybrid HISS; or plain r²SCAN, whose gap is too narrow. The cell has 216 sites, on r²SCAN's lattice, with a shifted 2×2×2 k-mesh and smooth cutoffs centred on 360 eV (HSE06 and HISS) and 450 eV (DD-r²SCAN and r²SCAN). The defect's runs and the band edges take large frozen cores for Ge. Each charge's start came from a search of many sites, shapes and spins in r²SCAN and HSE06. HSE06 relaxed those starts. To find two states that a downhill path joins, one charge's structure is then given the other charge and relaxed. Each method relaxed both states at those spins, and followed each along the line through the minima, with closed shells kept unpolarised. Lower electronic states were searched for at both minima's structures, and not at the other points. The points take a looser SCF tolerance than the default, which moved a test's energy by under 0.2 meV. Where the carrier leaves its orbital on the defect, the difference of the two curves is extended as a straight line. Levels have Kumagai and Oba's correction (Phys. Rev. B 89, 195205), and count from that method's own band edges. Cross-sections follow Alkauskas, Yan and Van de Walle (Phys. Rev. B 90, 075202), on each method's anharmonic curves. All take HSE06's electron–phonon coupling with the bands within 26 meV of the edge, uncorrected for the cell's charge, and a point charge's Sommerfeld factor at HSE06's harmonic mean mass. That analysis is by our own code. There is no spin–orbit coupling, dispersion term, vibrational entropy or narrowing of the gap by vibrations.", "lab_check": {"result": "This kind missed most of the marks that were set before it was compared with measurements. Only its levels passed. The figures are HSE06's, mostly for Si, Ge and GaN, and no gate oxide or silicon nitride was checked.", "levels": "Passed in HSE06 and DD-r²SCAN, and missed in the other two. 55 of 57 were found, and missed by 0.13 eV on average (10% of the gap), and by up to 0.67. DD-r²SCAN's missed by 0.13, HISS's by 0.18 and r²SCAN's by 0.28. Differences within a host missed by 0.14 eV, which is 90% of their mean size, though those over 0.2 eV had the right sign in 93% of pairs. The only three in oxides (Ga₂O₃ and ZnO) were all about 0.4 eV too shallow (34 to 71% of their depth). HSE06's gaps of GaN and AlN are 8% too narrow, and the other hybrids' 5 to 16% too wide. Oxides' gaps may be further off.", "relaxation_energies": "Missed. 20 were too large by 0.17 eV on average (53% of the measured mean), as an offset and not a factor, and the other hybrids' were larger still. In GaN about 0.07 eV of that comes from how the measured ones are defined. Changes within a host were good to 28%, and those over 0.1 eV had the right sign in 96% of pairs. Ten phonon energies were 37% too low, largely as they leave out the ions beyond the cell.", "light": "Missed. All 16 energies were too low, by 0.45 eV on average (17%; DD-r²SCAN's missed by 12% and HISS's by 11%) and by up to 1.3 in ZnO, though changes over 0.2 eV within a host all had the right sign. Ten widths in GaN were within 11% on average, but their order was unreliable.", "cross_sections": "Missed badly. 30 of 44 got a value. The 16 that release under three times their relaxation energy were off by a median factor of 10, and by up to 10⁵. The other 14 were off by a median factor of about 6,000, and by up to 10¹⁰ or more, nearly all too low, as were all 7 at attractive centres.", "barriers": "Missed. The cross-sections' own had a value for only 11, which missed by 0.02 eV on average, or as much as their size. Of the 16 classical barriers on the curves, 8 were under 0.1 eV, and the rest were 0.12 to 2.3 eV. So a high barrier or a small cross-section here doesn't show that the real capture is slow."}, "known_error": "A random sample, of 69 levels of 25 defects, was repeated in HSE06 in a cell about twice as large, at one k-point. In gaps over 2 eV the levels moved by 0.3% of the gap on average, the relaxation energies by 1.5% of their mean and the barriers by 5% of theirs. In narrower gaps those were 1.3%, 7% and 27%, the last mostly in a few cases. Cross-sections typically moved under twofold, but at worst by over 10⁵ (in Ge). By the later, fuller set of those repeats, about one in nine distances between the minima, and one in seven Huang–Rhys factors, moved by 10% or more. Searching 26 crossings in all coordinates changed their barriers by about 20% of their mean, and lowered 5 by over 0.1 eV. In a small cell, VASP's HSE06 repeated 172 sums of the two relaxation energies to 0.3% of their mean in the wider gaps, and to 0.5% in the narrower. In one more it ended in another electronic state, and was 55% higher. A barrier that rests on an extended curve is rough. Searching 47 defects again, with three times the random moves, found a state that was over 0.1 eV lower at 5 of their 154 stable charges (3%), all in oxides.", "definitions": "Q is the mass-weighted distance along the straight line from the higher charge's minimum (x = 0) to the lower's (x = 1). A charge's relaxation energy is its energy at the other's structure above its own minimum. Its phonon energy is from the cell's curvature along Q about that minimum, and its Huang–Rhys factor counts the phonons in its relaxation. A barrier on the curves is the least classical energy at which the two states meet, with the carrier at its band's edge. Tunnelling or a crossing off the line can make a real activation energy far lower, and a repulsive centre's field adds to it. Marcus's is (released − λ)²/4λ, for the mean relaxation energy λ, where the two are within twofold. A capture is inverted if it releases more than the final charge's relaxation energy. Light's energies are vertical ones, between the level and that band's edge. They're given where they lie in the gap and both charges keep the carrier on the defect, and don't show that it glows. A width is at half height, for a Gaussian. It takes one vibration along the line for all those in the cell, and so is narrower than they would give wherever soft and stiff ones both take part. A cross-section is for direct capture by many phonons alone, into one final structure, and is the coefficient over √(3kT/m), with the density-of-states mass. It leaves out capture through excited or hydrogen-like states, other vibrations, Auger capture and light, so a real one can be far larger. The carrier is taken to be in its band, though many oxides trap holes by themselves. A host's atom between the sites, with an empty site beside it, has sometimes just swung aside by about 1 Å, with its bonds whole. A small v is a vacancy.", "band_gap_eV": {"HSE06": 1.09, "DD-r²SCAN": 1.1, "HISS": 1.35, "r²SCAN": 0.77}, "level_above_valence_band_eV": {"HSE06": 0.79, "DD-r²SCAN": 0.74, "HISS": 1.04, "r²SCAN": 0.51}, "distance_between_the_minima_u½Å": {"HSE06": 0.53, "DD-r²SCAN": 0.53, "HISS": 0.52, "r²SCAN": 0.51}, "longest_move_of_an_atom_Å": {"HSE06": 0.01, "DD-r²SCAN": 0.01, "HISS": 0.01, "r²SCAN": 0.01}, "states": [{"charge": 1, "net_spin_μB": 1, "structure_in_HSE06": "One Se lies on a 4-fold site of Si, with 4 Ge at 2.60 Å.", "relaxation_energy_eV": {"HSE06": 0.02, "DD-r²SCAN": 0.03, "HISS": 0.03, "r²SCAN": 0.02}, "phonon_energy_meV": {"HSE06": 27, "DD-r²SCAN": 28, "HISS": 28, "r²SCAN": 27}, "Huang_Rhys_factor": {"HSE06": 0.92, "DD-r²SCAN": 0.94, "HISS": 0.91, "r²SCAN": 0.84}}, {"charge": 0, "net_spin_μB": 0, "structure_in_HSE06": "One Se lies on a 4-fold site of Si, with 4 Ge at 2.61 Å.", "relaxation_energy_eV": {"HSE06": 0.02, "DD-r²SCAN": 0.03, "HISS": 0.03, "r²SCAN": 0.02}, "phonon_energy_meV": {"HSE06": 27, "DD-r²SCAN": 28, "HISS": 28, "r²SCAN": 27}, "Huang_Rhys_factor": {"HSE06": 0.9, "DD-r²SCAN": 0.93, "HISS": 0.9, "r²SCAN": 0.83}}], "electron_capture": {"reaction": "Se_Si(+1) + e⁻ → Se_Si(0)", "centre": "attractive", "energy_released_eV": {"HSE06": 0.3, "DD-r²SCAN": 0.35, "HISS": 0.31, "r²SCAN": 0.26}, "barrier_rests_on_an_extended_curve_in": "HSE06, DD-r²SCAN, HISS and r²SCAN", "barrier_on_the_curves_eV": {"HSE06": 0.98, "DD-r²SCAN": 1.66, "HISS": 0.98, "r²SCAN": 0.89}, "Marcus's_barrier_eV": {"HSE06": 0.75, "DD-r²SCAN": 1.05, "HISS": 0.77, "r²SCAN": 0.61}, "emitted_light_eV": {"HSE06": 0.27, "DD-r²SCAN": 0.33, "HISS": 0.28, "r²SCAN": 0.24}, "its_width_at_0_K_eV": {"HSE06": 0.06, "DD-r²SCAN": 0.06, "HISS": 0.06, "r²SCAN": 0.06}, "absorbed_light_that_frees_the_carrier_eV": {"HSE06": 0.32, "DD-r²SCAN": 0.38, "HISS": 0.33, "r²SCAN": 0.28}, "doubts_on_the_cross_section": "In HSE06 the capture releases over three times its relaxation energy, where one vibration gives far too little, and other routes usually take over. An attractive centre often captures much faster through its hydrogen-like states.", "direct_multiphonon_cross_section_at_300_K_cm²": {"HSE06": 5.7e-19, "DD-r²SCAN": 9.6e-21, "HISS": 5.6e-19, "r²SCAN": 4e-18}, "its_range_among_the_hybrids_in_decades": 1.8, "in_HSE06": {"coupling_eV_per_u½Å": 0.027, "coupling_taken_at": "Se_Si(0)", "Sommerfeld_factor_at_300_K": 6.7, "coefficient_at_300_K_cm³_per_s": 1.2e-11, "cross_section_cm²": {"150 K": 1e-19, "450 K": 2.7e-18}, "its_activation_energy_near_300_K_eV": 0.09}}, "hole_capture": {"reaction": "Se_Si(0) + h⁺ → Se_Si(+1)", "centre": "neutral", "energy_released_eV": {"HSE06": 0.79, "DD-r²SCAN": 0.74, "HISS": 1.04, "r²SCAN": 0.51}, "barrier_on_the_curves_eV": {"HSE06": "over 2.5", "DD-r²SCAN": "over 2.5", "HISS": "over 2.5", "r²SCAN": 2.46}, "Marcus's_barrier_eV": {"HSE06": "over 2.5", "DD-r²SCAN": "over 2.5", "HISS": "over 2.5", "r²SCAN": "over 2.5"}, "emitted_light_eV": {"HSE06": 0.77, "DD-r²SCAN": 0.72, "HISS": 1.02, "r²SCAN": 0.49}, "its_width_at_0_K_eV": {"HSE06": 0.06, "DD-r²SCAN": 0.06, "HISS": 0.06, "r²SCAN": 0.06}, "absorbed_light_that_frees_the_carrier_eV": {"HSE06": 0.82, "DD-r²SCAN": 0.77, "HISS": 1.07, "r²SCAN": 0.54}, "doubts_on_the_cross_section": "In HSE06 the capture releases over three times its relaxation energy, where one vibration gives far too little, and other routes usually take over. The coupling along the line is very weak, as it is where symmetry forbids it, so other vibrations, or a band just past the edge, may carry the capture.", "direct_multiphonon_cross_section_at_300_K_cm²": {"HSE06": "under 1e-24", "DD-r²SCAN": "under 1e-24", "HISS": "under 1e-24", "r²SCAN": "under 1e-24"}, "in_HSE06": {"coupling_eV_per_u½Å": 0.0001, "coupling_taken_at": "Se_Si(+1)", "Sommerfeld_factor_at_300_K": 1.0}}, "agreement_between_methods": {"the_level_lies": {"in the gap's upper half": "HSE06, DD-r²SCAN, HISS and r²SCAN"}, "the_lower_barrier_on_the_curves_is": {"the electron's": "HSE06, DD-r²SCAN, HISS and r²SCAN"}, "the_electron's_capture_is": {"inverted": "HSE06, DD-r²SCAN, HISS and r²SCAN"}, "the_hole's_capture_is": {"inverted": "HSE06, DD-r²SCAN, HISS and r²SCAN"}, "range_of_λ_among_the_hybrids_as_percent_of_its_mean": 4}, "atoms_in_HSE06": {"orbital_that_takes_the_carrier": "By Löwdin's projections at x = 0.5 and one k-point, which can make like atoms differ, it has 13% on Ge3 (mostly p), 13% on Ge4 (mostly p), 13% on Ge1 (mostly p), 10% on Ge2 (mostly p) and 9% on Se1 (mostly s), and 9% on the half of the atoms that is furthest from the defect.", "bonds_and_near_distances_that_change_most_Å_from_+1_to_0": ["Si1–Ge3 2.386 → 2.371", "Ge2–Si2 2.386 → 2.372", "Si3–Ge3 2.386 → 2.372", "Si5–Ge3 2.386 → 2.372", "Ge4–Si7 2.386 → 2.372", "Ge2–Si4 2.386 → 2.372"], "columns": "atom | place at x = 0, in Å from the defect's middle | move to x = 1, in Å | moments at x = 0 and 1, in μB", "nearest_atoms": ["Se1 | 0.00 0.00 0.00 | 0.00 0.00 0.00 | 0.05 0.00", "Ge1 | 1.50 1.50 -1.50 | 0.01 0.01 -0.01 | 0.11 0.00", "Ge2 | -1.50 1.50 1.50 | -0.01 0.01 0.01 | 0.11 0.00", "Ge3 | -1.50 -1.50 -1.50 | -0.01 -0.01 -0.01 | 0.11 0.00", "Ge4 | 1.50 -1.50 1.50 | 0.01 -0.01 0.01 | 0.11 0.00", "Si1 | 0.02 -2.80 -2.80 | -0.01 0.00 0.00 | 0.01 0.00", "Si2 | 0.02 2.80 2.80 | -0.01 0.00 0.00 | 0.01 0.00", "Si3 | -2.80 -2.80 0.02 | 0.00 0.00 -0.01 | 0.01 0.00", "Si4 | -2.80 -0.02 2.80 | 0.00 0.01 0.00 | 0.01 0.00", "Si5 | -2.80 0.02 -2.80 | 0.00 -0.01 0.00 | 0.01 0.00", "Si6 | -0.02 -2.80 2.80 | 0.01 0.00 0.00 | 0.01 0.00", "Si7 | 2.80 0.02 2.80 | 0.00 -0.01 0.00 | 0.01 0.00"]}, "curves_in_HSE06": {"columns": "x | Q in u½Å | the cell's energy in eV above its own minimum, of Se_Si(+1) | of Se_Si(0). Brackets mark a point that the curve leaves out, as one charge's electrons are changing their state there or before it, and a dash one that wasn't obtained.", "points": ["-10.64 | -5.62 | 2.578 | (2.926)", "-7.70 | -4.07 | 1.390 | (1.712)", "-4.98 | -2.63 | 0.593 | 0.836", "-2.37 | -1.25 | 0.137 | 0.273", "0.00 | 0.00 | 0.000 | 0.025", "0.50 | 0.26 | 0.006 | 0.006", "1.00 | 0.53 | 0.025 | 0.000", "3.38 | 1.79 | 0.290 | 0.144", "5.85 | 3.09 | 0.883 | 0.608", "8.32 | 4.40 | 1.815 | 1.408", "10.86 | 5.74 | 3.152 | 2.609"]}, "host_crystal": {"primitive_cell_Å": ["2.7734 -2.7734 0.0000", "-2.7734 0.0000 -2.7734", "2.7734 2.7734 0.0000"], "supercell_matrix": [[3, 6, 3], [3, 0, 3], [3, 0, -3]], "nearest_image_Å": 16.6, "means_over_directions_in_HSE06": {"optical_permittivity": 12.37, "static_permittivity": 12.4}, "masses_of_one_band_and_valley_in_HSE06": {"electron": {"density_of_states": 0.33, "harmonic_mean": 0.26}, "hole": {"density_of_states": 0.46, "harmonic_mean": 0.16}}}, "run_times": ["HSE06 relaxation and search for lower electronic states in our DFT code, 3 runs (216 atoms): 37 to 52 s each on one H200.", "HSE06 in our DFT code: both charges' relaxations, the points of both curves, and the searches for lower electronic states (216 atoms): 314 s on one H200.", "HSE06 relaxation of the perfect supercell, and band edges in the primitive cell, in our DFT code (216 atoms): 20 s on one H200.", "HSE06 electron–phonon couplings with the band edges in our DFT code (216 atoms): 286 s on one H200.", "DD-r²SCAN in our DFT code: both charges' relaxations, the points of both curves, and the searches for lower electronic states (216 atoms): 572 s on one H200.", "DD-r²SCAN relaxation of the perfect supercell, and band edges in the primitive cell, in our DFT code (216 atoms): 24 s on one H200.", "HISS in our DFT code: both charges' relaxations, the points of both curves, and the searches for lower electronic states (216 atoms): 313 s on one H200.", "HISS relaxation of the perfect supercell, and band edges in the primitive cell, in our DFT code (216 atoms): 24 s on one H200.", "r²SCAN in our DFT code: both charges' relaxations, the points of both curves, and the searches for lower electronic states (216 atoms): 2,777 s on 32 vCPUs (AMD EPYC).", "r²SCAN relaxation of the perfect supercell, and band edges in the primitive cell, in our DFT code (216 atoms): 116 s on 32 vCPUs (Intel Xeon)."]}